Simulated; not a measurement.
{"formula": "Ti8PdSn2", "space_group": "C2/m", "property": "magnetic ground state among collinear orders", "method": {"name": "r²SCAN", "program": "dft", "known_error": "On metals with no moment on V to Ni or in an f shell in our tests, it told rightly whether a magnet has a net moment or is an antiferromagnet in 4 of 7, gave moments to 7 of 18 that have no magnetic order, and made weak magnets' moments several times too large. Its competing phases and elements may have used any of our builds. Put on one zero, their energies agreed within 0.13 meV per atom in nine of ten, but about one magnetic run in fifty ended in another state."}, "notes": ["The moments are spins alone, and a site's is that within a sphere whose radius is about 0.4 of its atom's shortest bond.", "A label such as Ti1 counts that element's sites, in the structure's order.", "The values with spin–orbit coupling rest on a further run, with no atom moved and the spins started along c. All the others leave it out.", "r²SCAN can give a metal moments that are too large, or that the real one lacks, and can choose the wrong order."], "caution": "Some of these results are doubtful; see the notes after them.", "values": {"magnetic_order": "antiferromagnetic", "kind_of_order_is_decided_in_this_method": true, "net_moment_μB_per_formula_unit": 0.0, "site_moments_μB": {"Ti1": [0.57, -0.57], "Ti2": [0.74, -0.74], "Ti3": [0.84, -0.84], "Ti4": [0.6, -0.6]}, "with_spin_orbit": {"sizes_of_spin_moments_μB": {"Ti": {"from": 0.57, "to": 0.84}}}, "without_it_on_the_same_k_points": {"sizes_of_spin_moments_μB": {"Ti": {"from": 0.57, "to": 0.84}}}, "list_of_orders": [{"order": "the ground state's order (spins opposed in all of the Ti1–Ti1 pairs at 2.58 Å, all of the Ti1–Ti2 pairs at 2.78 Å, all of the Ti3–Ti4 pairs at 2.87 Å, none of the Ti1–Ti3 pairs at 2.89 Å and all of the Ti2–Ti3 pairs at 2.92 Å)", "energy_meV_per_magnetic_atom": -3.1}, {"order": "parallel spins (0.4 to 1.1 μB on only 3/4 of the Ti)", "energy_meV_per_magnetic_atom": 0}, {"order": "spins opposed in all of the Ti1–Ti1 pairs at 2.58 Å, all of the Ti1–Ti2 pairs at 2.78 Å, all of the Ti3–Ti4 pairs at 2.87 Å, none of the Ti1–Ti3 pairs at 2.89 Å and none of the Ti2–Ti3 pairs at 2.92 Å", "energy_meV_per_magnetic_atom": 1.7}]}, "structure": {"cell": {"a": 15.427, "b": 4.663, "c": 5.407, "beta": 91.94}, "sites": [["Ti", "4i", 0.0852, 0, 0.5596], ["Ti", "4i", 0.1654, 0, 0.119], ["Ti", "4i", 0.2672, 0, 0.6602], ["Ti", "4i", 0.4559, 0, 0.7196], ["Pd", "2a", 0, 0, 0], ["Sn", "4i", 0.3511, 0, 0.19]], "relaxed_in": "r²SCAN", "starting_structure": "a calculated one from the Alexandria database"}, "ground_state": {"method": "r²SCAN", "program": "dft", "energy_above_hull_meV_per_atom": 64}, "notes_on_the_results": {"notes": ["By their coarse meshes of k-points, the list's energies can be several meV off.", "Spins are opposed in all of the Ti1–Ti1 pairs at 2.69 Å and in all of the Ti1–Ti2 pairs at 2.72 Å.", "This is the lowest state found from 45 collinear starts. The list's distances and energies, per Ti, are from rougher runs with fewer k-points, on the structure relaxed from parallel spins. With the two compared states relaxed and with the full k-points, this state lies 13.5 meV per Ti below parallel spins. The list leaves out further states, from +3.6 up.", "This order ends lower than in the list, after a relaxation that strains the crystal by up to 1.4% and shifts atoms by up to 0.06 Å."]}}